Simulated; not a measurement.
{"material": "amorphous Sb₁₄Ge₁₃Te₇₃", "nominal_atomic_percent": {"Ge": 13.0, "Sb": 14.0, "Te": 73.0}, "how_its_cells_were_made": "A learned potential (a NEP) cooled 6 melts of about 100 atoms (starting temperature 1200 K) at 0.7 to 2.1 K/ps, under 0.3 GPa, and another, PET-MAD, annealed them. VASP, in r²SCAN+rVV10 without spin, then relaxed each glass's atoms and volume at 0 K. The melts were cooled under a load, which was chosen to bring six trial glasses near their measured densities. So fast a quench leaves more disorder than a real glass has, and the composition may really crystallise or unmix.", "cell": "Number 4 of 4. One cell's values scatter about the glass's.", "atoms_in_the_cell": {"Ge": 13, "Sb": 14, "Te": 73}, "structure": {"method": "A learned potential's quench, last relaxed in r²SCAN+rVV10 by our DFT code.", "cubic_cell_side_angstrom": 15.104, "positions_angstrom": {"Ge": [[1.56, 5.25, 10.61], [11.23, 0.25, 10.36], [5.51, 14.68, 7.56], [3.72, 3.5, 4.01], [12.98, 4.52, 15.07], [12.69, 2.57, 7.51], [0.37, 13.81, 2.66], [9.42, 1.86, 13.69], [2.7, 10.44, 3.46], [8.67, 3.39, 2.16], [10.99, 4.43, 3.95], [13.51, 10.19, 5.4], [11.35, 13.26, 13.54]], "Sb": [[14.27, 7.96, 8.45], [8.29, 2.92, 6.55], [0.78, 9.25, 11.63], [1.52, 12.84, 13.63], [1.52, 5.93, 0.77], [4.93, 2.53, 10.58], [6.01, 8.51, 11.88], [8.73, 14.34, 10.63], [2.11, 1.99, 0.79], [4.82, 7.61, 5.06], [9.65, 11.63, 1.96], [7.65, 8.12, 1.7], [7.93, 5.3, 13.71], [9.18, 9.82, 5.98]], "Te": [[3.27, 8.2, 2.27], [3.82, 4.38, 1.37], [7.69, 13.65, 1.64], [6.69, 10.17, 3.91], [14.12, 4.93, 11.27], [8.7, 5.45, 10.1], [5.43, 5.41, 11.17], [10.09, 12.34, 4.94], [11.19, 8.03, 14.65], [15.05, 14.91, 0.32], [3.97, 14.91, 1.61], [0.03, 5.1, 3.0], [2.45, 10.11, 6.08], [2.93, 5.52, 5.58], [2.34, 13.42, 9.46], [11.01, 2.72, 9.51], [7.83, 2.15, 11.27], [6.53, 5.97, 3.39], [6.66, 7.43, 7.4], [3.47, 1.92, 13.2], [0.61, 11.26, 2.16], [10.46, 8.17, 3.95], [13.15, 7.51, 11.13], [14.31, 0.63, 8.04], [8.76, 7.82, 11.56], [4.86, 14.48, 10.14], [12.46, 9.91, 3.01], [0.57, 14.35, 11.36], [12.61, 6.06, 5.49], [6.91, 11.13, 12.66], [14.44, 10.8, 13.74], [12.13, 11.3, 11.94], [8.85, 14.04, 13.42], [11.13, 2.14, 5.4], [8.62, 5.83, 5.61], [10.4, 1.43, 1.5], [12.31, 13.87, 8.51], [10.47, 5.95, 7.92], [3.94, 1.45, 6.67], [4.77, 12.06, 2.99], [8.08, 0.09, 7.43], [14.4, 4.46, 6.96], [0.26, 3.7, 14.18], [7.23, 11.51, 8.36], [13.29, 6.89, 1.11], [2.05, 3.01, 9.54], [12.52, 0.35, 12.68], [11.76, 9.97, 7.37], [7.04, 2.23, 4.04], [5.37, 11.39, 0.13], [11.95, 13.07, 0.95], [3.13, 11.02, 11.85], [11.26, 4.27, 13.19], [9.83, 11.62, 10.01], [5.94, 7.13, 14.68], [4.46, 14.51, 13.84], [14.73, 10.6, 9.4], [8.99, 10.14, 14.38], [2.32, 14.75, 4.17], [12.74, 2.94, 2.09], [1.15, 2.41, 3.67], [5.4, 9.51, 9.03], [1.94, 7.4, 9.17], [8.14, 14.38, 4.4], [14.63, 12.52, 5.93], [5.5, 3.47, 7.73], [0.37, 8.36, 5.43], [5.21, 12.38, 6.38], [3.23, 9.74, 14.48], [7.14, 2.79, 15.07], [9.64, 6.01, 0.9], [13.32, 14.08, 4.12], [3.09, 5.69, 12.69]]}}, "density": {"method": "The volume that VASP's r²SCAN+rVV10 gave after the learned potential's quench.", "known_error": "It was about 4% under the measured density in 32 chalcogenide glasses and films.", "g_per_cm3": 5.77}, "thermal_conductivity": {"method": "Calculated by the harmonic theory of Allen and Feldman, in r²SCAN+rVV10 without spin, by our plane-wave PAW DFT code. That relaxed the cell's atoms again at its volume, to 0.003 eV/Å, and found its force constants by perturbation theory, at 300 eV and Γ. They were interpolated to 4×4×4 wavevectors. The long-ranged forces of the Born charges are left out in this cell, where the filled and empty levels at that k-point, which may be a defect's, lie within 0.5 eV, and the levels there are smeared by 0.05 eV. A mode's diffusivity sums its couplings to the others by the heat flux, and we gave that sum's delta function a Gaussian's standard deviation of 0.27 meV, which is four spacings of the lower half of the modes. The modes have Bose–Einstein statistics, and the structure is frozen at every temperature. Anharmonicity, the long free paths of sound waves, any electrons' heat and a film's interfaces are left out.", "known_error": "It usually reads low, and it failed its check on changes. For about 35 chalcogenide glasses and films at room temperature, it gave a median of about 0.75 of the measured value, and 0.6 to 1.15 for eight in ten. Most bulk selenides read about 0.7, as did Ge₂Sb₂Te₅, the best-measured film, while one laboratory's films and two Te-rich glasses mostly read high. It followed the changes among bulk Ge–Ga–Se glasses, but among like tellurides it did worse than assuming none. Other temperatures are unchecked, and many such glasses soften or crystallise below 600 K.", "cautions": ["Some of these results are doubtful; see the notes after them."], "at_300_k_w_per_m_k": 0.159, "along_x_y_and_z_at_300_k_w_per_m_k": [0.155, 0.154, 0.167], "by_temperature_w_per_m_k": {"100 K": 0.15, "150 K": 0.155, "200 K": 0.157, "250 K": 0.158, "300 K": 0.159, "400 K": 0.16, "500 K": 0.16, "600 K": 0.16}, "notes_on_the_results": {"cautions": ["In this cell, some interpolated modes away from Γ are imaginary, and are left out."]}}, "notes_on_the_results": {"remarks": ["1 of the 6 melts showed Bragg peaks at first, and ended amorphous only when cooled again, faster.", "2 of the 6 melts ended with crystallites or stacked layers, and are left out."]}, "run_times": ["r²SCAN+rVV10 relaxation, perturbation theory and Allen–Feldman sums in our DFT code (100 atoms): 3,150 s on 16 vCPUs (AMD EPYC)."]}